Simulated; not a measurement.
{"formula": "RuBrF4", "space_group": "P1", "property": "refractive index and optical absorption", "method": {"name": "r²SCAN+rVV10 by independent particles, moved to HSE06's gap, without excitons, local fields, phonons or spin–orbit coupling", "program": "dft", "known_error": "Our tests don't cover a spectrum that fails its checks."}, "notes": ["Coordinates of k are in the reciprocal axes of the conventional cell.", "The remaining notes are on the crystal's structure and ground state.", "Without a U, the gap in r²SCAN+rVV10 of a compound with moments on an open d shell can be several times too narrow.", "r²SCAN+rVV10 can choose the wrong magnetic order, or give one to a crystal that really has none."], "caution": "Some of these results are doubtful; see the notes after them.", "values": {"refractive_index_at_589_nm": null, "onset_of_direct_absorption_at_1_per_μm_eV": null}, "structure": {"cell": {"a": 4.939, "b": 5.274, "c": 9.385, "alpha": 115.11, "beta": 93.16, "gamma": 89.97}, "sites": [["Ru", "1a", 0, 0, 0], ["Ru", "1a", 0.5002, 0.4994, 0.9987], ["Br", "1a", 0.1947, 0.7558, 0.4571], ["Br", "1a", 0.6493, 0.7415, 0.5401], ["F", "1a", 0.1207, 0.7952, 0.8028], ["F", "1a", 0.1712, 0.7247, 0.0684], ["F", "1a", 0.3441, 0.2248, 0.068], ["F", "1a", 0.3386, 0.2976, 0.8017], ["F", "1a", 0.6645, 0.7047, 0.1949], ["F", "1a", 0.6565, 0.7744, 0.93], ["F", "1a", 0.83, 0.2748, 0.9307], ["F", "1a", 0.8785, 0.2009, 0.1969]], "relaxed_in": "r²SCAN+rVV10", "starting_structure": "a calculated one from the Alexandria database"}, "ground_state": {"method": "r²SCAN+rVV10", "program": "dft", "energy_above_hull_meV_per_atom": 40, "magnetic_order": "ferrimagnetic", "kind_of_order_is_decided_in_this_method": false}, "notes_on_the_results": {"notes": ["The unshifted direct gap is under 0.15 eV. The dipoles grow as one over that gap, and a shift doesn't shrink them, so the absorption near the edge can be far too high. So none of the figures in these notes is given as a value.", "Optical spectrum by independent particles, in the DFT code with r²SCAN+rVV10, without excitons, local fields, phonons or spin–orbit coupling. Every transition is moved up by 0.35 eV, which makes the least direct gap 0.44 eV, as in HSE06. That is also its band gap, to within 0.02 eV.", "The transition across r²SCAN+rVV10's least direct gap, at the zone-boundary point k = (0.5, −0.5, 0), is weak: its Kane energy 2|p|²/m is 0.02 eV, as a mean over polarisations. That is summed over the 2 transitions within about 0.03 eV of the lowest. The first one at that point whose mean Kane energy is 1 eV or more lies 1.19 eV higher. But absorption is strong just above that gap, from transitions at other k-points, so this one doesn't describe the edge, which is given no Kane energy.", "Averaged over polarisations, absorption reaches 1 per μm (10⁴ cm⁻¹) at 0.44 eV, which is 0.01 eV above the band gap of 0.43 eV, and 10 per μm at 0.53 eV. At 589 nm (2.10 eV) it is 14 per μm.", "The polarisations' onsets lie close together: their spread, from where one reaches 1 per μm to where all do, is 0.01 eV.", "Up to 7 eV, the mean ε₂, smoothed by 0.1 eV, has 6 peaks, of which the lowest in energy and the most prominent are 8.7 at 0.6 eV, 9.0 at 1.7 eV, 3.0 at 2.5 eV and 5.4 at 4.8 eV.", "With the ions held, the mean permittivity is 9.00 in the static limit, for a long-wave index of 3.00 and a birefringence of 2.136. At 589 nm the mean refractive index is 1.10 (0.90 along a, 1.68 at 24° from b and 1.80 at 49° from c), with a birefringence of 0.892. That photon's energy lies above the direct gap, so the index there is the real part of a complex one, and can change fast with the wavelength. The mean index rises by 0.3378 from 656 to 486 nm, for an Abbe number of 0.3, which doesn't count, since the crystal absorbs at or near those wavelengths.", "Sunlight (AM1.5G) offers 66.8 mA/cm² above the band gap of 0.43 eV, of which a film 500 nm thick on a mirror, with no reflection at its front, absorbs 65.0. With only the radiative loss of a perfect absorber with that gap, the film's efficiency would be 10.9%.", "The shift exceeds the gap that it corrects, so the strength of the absorption near the edge is uncertain. In a magnet one shift for all transitions is crude, and those within an ion's own shell, which colour many such crystals, are missing. Local fields would lower the index and the absorption most for light polarised perpendicular to its layers.", "The remaining notes are on the crystal's structure and ground state.", "The magnetic order is undecided, since the lowest states are too close to rank with confidence. Its opposed Ru moments are equal, as in an antiferromagnet, and it counts as ferrimagnetic only because no symmetry relates their sites.", "The ground state leaves out spin–orbit coupling, which is strong on Ru, and can change or remove the moments, and with them the order and any gap."]}, "run_times": {"this_property": ["HSE06 single point with band energies, 5 runs (12 atoms, 36 k-points, spin-polarised): from 47 s (bands at 7 k-points) to 1.8 min (bands at 15 k-points) on 16 vCPUs (Intel Xeon), summing to 6.3 min.", "PBEsol+U single point, 6 runs (12 atoms, 12 k-points, spin-polarised): 13 to 27 s each on 4 vCPUs (Intel Xeon), summing to 2.2 min.", "PBEsol+U search for the lowest filling of the orbitals (12 atoms, 12 k-points, spin-polarised, light settings): 29 s on 4 vCPUs (Intel Xeon).", "r²SCAN+rVV10 single point with independent-particle optics (12 atoms, 480 k-points, 120-point k-mesh for the optics, 105 bands, k·p interpolation between the k-points, spin-polarised): 2.5 min on 16 vCPUs (Intel Xeon).", "r²SCAN+rVV10 single point with independent-particle optics (12 atoms, 480 k-points, 1 k-point for the optics, 25 empty bands, spin-polarised): 4.9 min on 16 vCPUs (Intel Xeon).", "Together these used 3.8 vCPU-hours."]}}